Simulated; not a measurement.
{"formula": "La6AgIn5", "space_group": "Cmmm", "property": "Bader charges", "method": {"name": "r²SCAN, with Bader's analysis of the density", "program": "our DFT code", "known_error": "In our tests on over 100 crystals, our DFT code's and VASP's mean charges of an element differed by 0.01 e in the median, and by about 0.3 e at most, in perchlorates, where our DFT code's match a calculation with all the electrons."}, "notes": ["Sites are numbered by element in the order of the structure's list, and are given only where an element's atoms differ by 0.05 e or more.", "A Bader charge is not an oxidation state: in a salt it's usually smaller, and in an alloy it also counts how the atoms share the space.", "Our own script averages the atoms' charges, and gives any maximum of the density on a bond between two like atoms of a non-metal or metalloid to those atoms.", "Electrons between the atoms, as in an electride, count as an atom's unless the density has a maximum there."], "structure": {"cell": {"a": 5.574, "b": 16.731, "c": 7.902}, "sites": [["La", "4k", 0, 0, 0.2452], ["La", "8n", 0, 0.3359, 0.2468], ["Ag", "2b", 0.5, 0, 0], ["In", "2c", 0.5, 0, 0.5], ["In", "4i", 0, 0.1649, 0], ["In", "4j", 0, 0.1674, 0.5]], "relaxed_in": "r²SCAN", "starting_structure": "a calculated one from the Alexandria database"}, "values": {"mean_charges_e": {"La": 1.23, "Ag": -1.09, "In": -1.26}, "charges_of_unlike_sites_e": {"In1": -1.31, "In2": -1.29, "In3": -1.2}, "mean_basin_volumes_Å3": {"La": 26.3, "Ag": 30.7, "In": 36.0}}, "ground_state": {"method": "r²SCAN", "program": "our DFT code", "energy_above_hull_meV_per_atom": 28, "magnetic_order": "none"}, "run_times": {"this_property": ["Our DFT code, r²SCAN single point with Bader charges (12 atoms, 300 k-points): 18 s on 16 vCPUs (AMD EPYC)."]}}